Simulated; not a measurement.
{"series": "Permittivity and gap: rock-salt MgO with 1 M for Mg and 1 Li for Mg in 16 formula units, in the lowest arrangement found, stress-free", "what_changes": "M", "about": "These values are gathered from the members' own records, and the series may have further members that aren't given here. A pair of members is compared in the methods that have both. The methods disagree on it if two put it in opposite orders, each by more than any stated margin, and it's otherwise too close to tell if one is within that margin. Signs are counted likewise. A percentage is null where the mean size is within the margin. Agreement between methods doesn't show that they're right.", "quantities": [{"quantity": "1000 over the mean static permittivity", "methods_and_checks": ["DFT in VASP at 0 K, in small ordered cells, from structures that the learned potential PET-MAD proposed. Each functional has its own relaxations. Of the checks against measurements that bear on such cells, r²SCAN+rVV10 passed 2 and missed 1, as the members' records say. It missed the check of changes with doping and alloying. A doped cell is one arrangement in one shape of cell, either of which can decide the sign of a change. Measured films of about Mg₁₃Be₃O₁₆ have a permittivity of 18 (Lee and others), nearly twice MgO's, which this method misses: r²SCAN+rVV10 gives about 9.6, against MgO's 9.5."], "members": [{"member": "Al", "r²SCAN+rVV10": 99.1, "PBEsol": 92.1, "LDA": 98.9}, {"member": "B", "note": "By formal charges, its ions' shifts give a polarisation in µC/cm² of 24.7 in r²SCAN+rVV10, 24.8 in PBEsol and 24.9 in the LDA.", "r²SCAN+rVV10": 104.1, "PBEsol": 97.0, "LDA": 104.3}, {"member": "Ga", "r²SCAN+rVV10": 97.5, "PBEsol": 90.4, "LDA": 96.9}, {"member": "Sc", "r²SCAN+rVV10": 94.1, "PBEsol": 87.6, "LDA": 93.8}], "agreement": {"margin": 0.8, "all methods": {"on_each_member's_sign": {"agree": 4, "disagree": 0}, "on_each_pair's_order": {"agree": 6, "disagree": 0}}, "PBEsol against r²SCAN+rVV10": {"on_each_member's_sign": {"agree": 4, "disagree": 0}, "on_each_pair's_order": {"agree": 6, "disagree": 0}, "mean_difference": -6.92, "mean_absolute_difference_as_percent_of_the_mean_size": 7.0, "mean_absolute_difference_in_changes_between_members_as_percent_of_their_mean_size": 6.0}, "LDA against r²SCAN+rVV10": {"on_each_member's_sign": {"agree": 4, "disagree": 0}, "on_each_pair's_order": {"agree": 6, "disagree": 0}, "mean_difference": -0.225, "mean_absolute_difference_as_percent_of_the_mean_size": 0.3, "mean_absolute_difference_in_changes_between_members_as_percent_of_their_mean_size": 7.9}}}, {"quantity": "the permittivity between fields of ±1 MV/cm along the most polarisable axis", "methods_and_checks": ["DFT in VASP at 0 K, in small ordered cells, from structures that the learned potential PET-MAD proposed. Each functional has its own relaxations. For such cells it has no check against measurements. A doped cell is one arrangement in one shape of cell, either of which can decide the sign of a change."], "members": [{"member": "Al", "r²SCAN+rVV10": 10.1, "PBEsol": 10.9, "LDA": 10.1}, {"member": "B", "r²SCAN+rVV10": 10.0, "PBEsol": 10.8, "LDA": 10.0}, {"member": "Ga", "r²SCAN+rVV10": 10.3, "PBEsol": 11.2, "LDA": 10.4}, {"member": "Sc", "r²SCAN+rVV10": 10.7, "PBEsol": 11.6, "LDA": 10.8}], "agreement": {"margin": 0.3, "all methods": {"on_each_member's_sign": {"agree": 4, "disagree": 0}, "on_each_pair's_order": {"agree": 3, "disagree": 0, "too_close_to_tell": 3}}, "PBEsol against r²SCAN+rVV10": {"on_each_member's_sign": {"agree": 4, "disagree": 0}, "on_each_pair's_order": {"agree": 3, "disagree": 0, "too_close_to_tell": 3}, "mean_difference": 0.85, "mean_absolute_difference_as_percent_of_the_mean_size": 8.3, "mean_absolute_difference_in_changes_between_members_as_percent_of_their_mean_size": 17.4}, "LDA against r²SCAN+rVV10": {"on_each_member's_sign": {"agree": 4, "disagree": 0}, "on_each_pair's_order": {"agree": 3, "disagree": 0, "too_close_to_tell": 3}, "mean_difference": 0.05, "mean_absolute_difference_as_percent_of_the_mean_size": 0.5, "mean_absolute_difference_in_changes_between_members_as_percent_of_their_mean_size": 17.4}}}, {"quantity": "the gap, in eV", "methods_and_checks": ["DFT in VASP at 0 K, in small ordered cells, from structures that the learned potential PET-MAD proposed. Each functional has its own relaxations, but for the hybrids and any G₀W₀, which are on the r²SCAN+rVV10 structures. Of the checks against measurements that bear on such cells, HSE06 passed 1 and missed none, as the members' records say. A doped cell is one arrangement in one shape of cell, either of which can decide the sign of a change."], "members": [{"member": "Al", "r²SCAN+rVV10": 5.9, "PBEsol": 4.8, "LDA": 5.2, "HSE06": 6.82, "dielectric-dependent hybrid": 8.26}, {"member": "B", "r²SCAN+rVV10": 5.17, "PBEsol": 4.18, "LDA": 4.49, "HSE06": 6.15, "dielectric-dependent hybrid": 7.59}, {"member": "Ga", "r²SCAN+rVV10": 5.43, "PBEsol": 4.41, "LDA": 4.78, "HSE06": 6.42, "dielectric-dependent hybrid": 7.78}, {"member": "Sc", "r²SCAN+rVV10": 5.81, "PBEsol": 4.75, "LDA": 5.13, "HSE06": 6.73, "dielectric-dependent hybrid": 8.02}], "agreement": {"margin": 0.02, "all methods": {"on_each_member's_sign": {"agree": 4, "disagree": 0}, "on_each_pair's_order": {"agree": 6, "disagree": 0}}, "PBEsol against r²SCAN+rVV10": {"on_each_member's_sign": {"agree": 4, "disagree": 0}, "on_each_pair's_order": {"agree": 6, "disagree": 0}, "mean_difference": -1.04, "mean_absolute_difference_as_percent_of_the_mean_size": 18.7, "mean_absolute_difference_in_changes_between_members_as_percent_of_their_mean_size": 14.4}, "LDA against r²SCAN+rVV10": {"on_each_member's_sign": {"agree": 4, "disagree": 0}, "on_each_pair's_order": {"agree": 6, "disagree": 0}, "mean_difference": -0.677, "mean_absolute_difference_as_percent_of_the_mean_size": 12.1, "mean_absolute_difference_in_changes_between_members_as_percent_of_their_mean_size": 5.8}, "HSE06 against r²SCAN+rVV10": {"on_each_member's_sign": {"agree": 4, "disagree": 0}, "on_each_pair's_order": {"agree": 6, "disagree": 0}, "mean_difference": 0.953, "mean_absolute_difference_as_percent_of_the_mean_size": 17.1, "mean_absolute_difference_in_changes_between_members_as_percent_of_their_mean_size": 10.5}, "dielectric-dependent hybrid against r²SCAN+rVV10": {"on_each_member's_sign": {"agree": 4, "disagree": 0}, "on_each_pair's_order": {"agree": 6, "disagree": 0}, "mean_difference": 2.33, "mean_absolute_difference_as_percent_of_the_mean_size": 41.9, "mean_absolute_difference_in_changes_between_members_as_percent_of_their_mean_size": 24.9}}}]}